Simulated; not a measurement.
{"title": "H₂(g) + C₂H₅* → H* + C₂H₆(g), at a surface In atom on InN(10-10)", "sort": "exchange with a surface group", "process": "epitaxy on InN from the vapour, or its doping, pretreatment or contamination", "equation": "H₂(g) + C₂H₅* → H* + C₂H₆(g)", "surface": "InN(10-10): the unreconstructed m-plane. It is clean but for the reacting site. The site is two bonded surface atoms (In and N), of which the first bears C₂H₅ and the second H. The step takes place at the first of those two atoms. In the equation, * marks a group on the surface.", "molecules": ["hydrogen"], "series": [{"series": "exchange with a surface group, as the crystal changes (reaction: H₂(g) + C₂H₅* → H* + C₂H₆(g); face: (10-10); cover of the other sites: none; other atom's group: H)", "what_changes": "the crystal", "here": "InN, at a surface In atom"}, {"series": "exchange with a surface group, as the reaction changes (crystal: InN; face: (10-10); cover of the other sites: none; other atom's group: H; at a surface In atom)", "what_changes": "the reaction", "here": "H₂(g) + C₂H₅* → H* + C₂H₆(g)"}, {"series": "exchange with a surface group, as the face changes (reaction: H₂(g) + C₂H₅* → H* + C₂H₆(g); crystal: InN; cover of the other sites: none; other atom's group: H; at a surface In atom)", "what_changes": "the face", "here": "(10-10)"}], "method": {"slab": "The slab has 6 atomic layers, and was built at the bulk's r²SCAN+rVV10 lattice constants. Its lowest two layers are held, as is the underside's ending of H. The top's reconstruction and cover were chosen, and weren't tested against others. For this record DFT relaxed all but the 48 held atoms of the slab's 120 (In₄₈C₂H₂₂N₄₈), in a periodic cell of 14.15 by 11.41 Å at 90° (1.61 nm²) that is 25 Å high.", "dft": "Plane-wave PAW DFT in our DFT code, with a cutoff of 510 eV (around which the plane waves fade out), a 2×2 mesh of k-points shifted from Γ by 0.5 and 0.5 of a step, Gaussian smearing of 0.02 eV and a dipole correction. Each gas is one molecule in a box, at the same cutoff. Structures were converged on r²SCAN+rVV10's own forces, to 0.03 eV/Å unless a doubt says otherwise, by our optimiser, in which a learned potential only chooses the next point. Each energy is then a single point with a search for lower electronic states, magnetic ones included. The values in HSE06-D3(BJ), rev-vdW-DF2 and RPBE are such single points on r²SCAN+rVV10's structures, and not those methods' own minima or saddles. RPBE has no dispersion term, so can put a state that dispersion binds, as it does a large adsorbed molecule, far too high.", "search": "Paths were searched with the potential PET-MAD (PET-MAD-S 1.6, learned from r²SCAN without spin), with D3(BJ) added. From 1 choice of reacting atoms it relaxed 112 poses with the bonds half made, tried to climb from 16 of them to saddles, and drove the bonds from 10 other starts, and found 26 paths, repeats included. 3 of the lowest paths were then tried in DFT. The record gives one that runs downhill from the gas if there is one, and otherwise the lowest, preferring those without side reactions. Each saddle has a negative curvature in DFT, and was followed down on both sides. A lower path, or another reaction altogether, may exist. Any barrier between the gas and the path's start wasn't searched for in DFT.", "zero_point_terms": "They are harmonic, from the vibrations of 14 atoms at and around the reacting bonds, with all the others held. Each is for r²SCAN+rVV10's own states, and needn't suit a method whose value is between others.", "warnings": "The optimiser's points go through the program's interface for dynamics, which can warn of a trajectory's energy whenever the search jumps to an unrelated structure. A real change of electronic state at a given structure shows against its single point, and is then listed as a doubt."}, "known_errors": ["This sort of step hasn't been checked against measurements. Where 17 of our saddles' energies from the gas were set against experiments, mostly for small molecules on silicon and metals, r²SCAN+rVV10 was off by 0.38 eV on average (70% of their mean size), and too low in 16. On the same structures the error was 0.30 eV (55%) in rev-vdW-DF2, 0.28 eV (51%) in RPBE.", "In 94 random steps of this kind, a second search with two to four times the tries found a path more than 0.1 eV lower, or one with no barrier, in 6, where barriers averaged 1.0 eV. Six slower ones hadn't ended, and neither search can find a mechanism that wasn't among its routes.", "On our structures, mostly of non-metals, VASP's single points repeated 133 of r²SCAN+rVV10's barriers to 0.008 eV on average (1% of their mean size), and 159 reaction energies to 0.012 eV (1%). A finer k-mesh moved such values by under 0.01 eV on average (under 1%), and by 0.17 eV at most.", "Energies are electronic ones, extrapolated to no smearing, with no zero-point, thermal or entropy terms and no spin–orbit coupling. They hold for this slab and coverage, and the slab's size wasn't varied for this case."], "reacting_bonds": {"site_and_mechanism": "the molecule's H atom bonds to the surface group's C atom, and the rest of the molecule stays on the surface", "bonds_to_form": ["H122–C114"], "bonds_to_break": ["H121–H122", "In2–C114"], "pairs_that_the_search_drew_together": ["H121–In2"]}, "outcome": "One saddle was found on the path.", "values": [{"quantity": "barrier", "definition": "The energy of the saddle less that of the adsorbed complex. The path itself starts 0.09 eV above the latter, and no barrier between those two was calculated.", "eV": {"r²SCAN+rVV10": 1.09, "HSE06-D3(BJ)": 1.16, "rev-vdW-DF2": 1.1, "RPBE": 1.09}, "agreement": "The slab's 3 methods with dispersion span 0.07 eV, or 6% of r²SCAN+rVV10's value.", "zero_point_term_to_add_eV": {"r²SCAN+rVV10": -0.02}}, {"quantity": "saddle's energy from the gas", "definition": "The energy of the saddle less that of the reactants apart. It's negative where the saddle lies below the gas's level.", "eV": {"r²SCAN+rVV10": 0.93, "HSE06-D3(BJ)": 0.98, "rev-vdW-DF2": 1.0, "RPBE": 1.13}, "agreement": "The slab's 3 methods with dispersion agree on the sign, and span 0.07 eV, or 8% of r²SCAN+rVV10's value. RPBE, without dispersion, has the same sign as r²SCAN+rVV10.", "zero_point_term_to_add_eV": {"r²SCAN+rVV10": 0.07}}, {"quantity": "reverse barrier", "definition": "The energy of the saddle less that of the path's end.", "eV": {"r²SCAN+rVV10": 1.16, "HSE06-D3(BJ)": 1.21, "rev-vdW-DF2": 1.13, "RPBE": 1.21}, "agreement": "The slab's 3 methods with dispersion span 0.08 eV, or 7% of r²SCAN+rVV10's value.", "zero_point_term_to_add_eV": {"r²SCAN+rVV10": -0.12}}, {"quantity": "largest rise", "definition": "Each method's own largest rise from one state to a later one, between the reactants and the products, among the states that it calculated. In r²SCAN+rVV10 it's from the adsorbed complex to the saddle.", "eV": {"r²SCAN+rVV10": 1.09, "HSE06-D3(BJ)": 1.16, "rev-vdW-DF2": 1.1, "RPBE": 1.13}, "agreement": "The slab's 3 methods with dispersion span 0.07 eV, or 6% of r²SCAN+rVV10's value.", "zero_point_term_to_add_eV": {"r²SCAN+rVV10": -0.02}}, {"quantity": "adsorption energy", "definition": "The energy of the adsorbed complex less that of the reactants apart. It's negative where the gas binds, before it reacts. Only places near the reacting sites were searched.", "eV": {"r²SCAN+rVV10": -0.15, "HSE06-D3(BJ)": -0.18, "rev-vdW-DF2": -0.1, "RPBE": 0.04}, "agreement": "The slab's 3 methods with dispersion agree on the sign, and span 0.08 eV, or 53% of r²SCAN+rVV10's value. RPBE, without dispersion, has the opposite sign to r²SCAN+rVV10.", "zero_point_term_to_add_eV": {"r²SCAN+rVV10": 0.09}}, {"quantity": "reaction energy", "definition": "The energy of the products apart less that of the reactants apart. It's negative where the step releases energy. The surface after was relaxed from this path's end, and may not be in its lowest form.", "eV": {"r²SCAN+rVV10": 0.19, "HSE06-D3(BJ)": 0.21, "rev-vdW-DF2": 0.16, "RPBE": -0.22}, "agreement": "The slab's 3 methods with dispersion agree on the sign, and span 0.05 eV, or 26% of r²SCAN+rVV10's value. RPBE, without dispersion, has the opposite sign to r²SCAN+rVV10.", "zero_point_term_to_add_eV": {"r²SCAN+rVV10": 0.16}}, {"quantity": "reaction energy to the lowest product found", "definition": "The same equation's energy, to the lowest product of a separate search over sites and conformers, which a learned potential proposed and DFT relaxed. No path to that product was calculated. This case's series take this value. In it In1 is bonded to N5, N22 and N21; In2 is bonded to H121, N23, N22 and N6; H121 is bonded to In2.", "eV": {"r²SCAN+rVV10": -0.29, "HSE06-D3(BJ)": -0.3, "rev-vdW-DF2": -0.28, "RPBE": -0.66}, "agreement": "The slab's 3 methods with dispersion agree on the sign, and span 0.02 eV, or 7% of r²SCAN+rVV10's value. RPBE, without dispersion, has the same sign as r²SCAN+rVV10."}, {"quantity": "reaction energy before anything leaves", "definition": "The energy of the path's end less that of the reactants apart.", "eV": {"r²SCAN+rVV10": -0.23, "HSE06-D3(BJ)": -0.23, "rev-vdW-DF2": -0.13, "RPBE": -0.07}, "agreement": "The slab's 3 methods with dispersion agree on the sign, and span 0.10 eV, or 43% of r²SCAN+rVV10's value. RPBE, without dispersion, has the same sign as r²SCAN+rVV10.", "zero_point_term_to_add_eV": {"r²SCAN+rVV10": 0.19}}, {"quantity": "desorption energy of what leaves", "definition": "The energy of the products apart less that of the path's end. It includes the surface's relaxation afterwards, and no barrier to it was searched for.", "eV": {"r²SCAN+rVV10": 0.41, "HSE06-D3(BJ)": 0.43, "rev-vdW-DF2": 0.29, "RPBE": -0.15}, "agreement": "The slab's 3 methods with dispersion agree on the sign, and span 0.14 eV, or 34% of r²SCAN+rVV10's value. RPBE, without dispersion, has the opposite sign to r²SCAN+rVV10.", "zero_point_term_to_add_eV": {"r²SCAN+rVV10": -0.03}}], "rate_constants": {"about": "log₁₀ of rates in s⁻¹ over one saddle at one site, by harmonic transition-state theory. Each takes its method's energies, and r²SCAN+rVV10's quantum vibrations of the atoms that the zero-point terms cover, with those under 50 cm⁻¹ raised to that. The spread is that of the methods with dispersion. It isn't the whole error, since tunnelling, other paths, anharmonic motion and the other atoms' entropy are left out. None is given where a barrier is too low for the theory, or from a molecule that the method binds by under 3kT. They haven't been checked against measurements, and aren't rates of growth or etching.", "tables": [{"of": "From the gas over the saddle. It's for a free site and an ideal gas at 1 Torr, and holds while adsorbed molecules mostly desorb again. None is given where they would mostly fill the site.", "rates": [{"celsius": 400, "log10_per_second": {"r²SCAN+rVV10": -3.3, "HSE06-D3(BJ)": -3.6, "rev-vdW-DF2": -3.8, "RPBE": -4.8}, "spread_in_decades": 0.5}, {"celsius": 550, "log10_per_second": {"r²SCAN+rVV10": -2.0, "HSE06-D3(BJ)": -2.3, "rev-vdW-DF2": -2.4, "RPBE": -3.2}, "spread_in_decades": 0.4}, {"celsius": 700, "log10_per_second": {"r²SCAN+rVV10": -1.1, "HSE06-D3(BJ)": -1.3, "rev-vdW-DF2": -1.4, "RPBE": -2.1}, "spread_in_decades": 0.3}]}, {"of": "Backwards from the path's end over the saddle. The molecule can desorb instead, so this doesn't rank gases by how readily they react.", "rates": [{"celsius": 400, "log10_per_second": {"r²SCAN+rVV10": 4.2, "HSE06-D3(BJ)": 3.8, "rev-vdW-DF2": 4.4, "RPBE": null}, "spread_in_decades": 0.6}, {"celsius": 550, "log10_per_second": {"r²SCAN+rVV10": 5.6, "HSE06-D3(BJ)": 5.3, "rev-vdW-DF2": 5.8, "RPBE": null}, "spread_in_decades": 0.5}, {"celsius": 700, "log10_per_second": {"r²SCAN+rVV10": 6.6, "HSE06-D3(BJ)": 6.3, "rev-vdW-DF2": 6.8, "RPBE": null}, "spread_in_decades": 0.5}]}]}, "states": {"about": "All of these are r²SCAN+rVV10's, unless a key names another method. An atom's number is its place in the cell, and a bonded neighbour is any atom within about 1.3 times the sum of the covalent radii, which at a saddle can be a mere contact. Energies count from the surface before the step, with any arriving gas far away. An imaginary wavenumber is from DFT's curvature along a direction that the optimiser's model gave, so its size is a lower limit. Stiff vibrations are the harmonic ones above 1300 cm⁻¹, of the atoms around the reacting bonds alone. A slab's gap and edges are those of the whole thin slab at its k-points, surface states and underside included, so they aren't the material's own. Those points omit Γ, so they can overstate even the slab's gap, and serve only to compare states. Where a molecule has no bound empty level, its LUMO is a state of its box. The dipole is the whole cell's, and is positive where its positive end is on top.", "in_order": [{"state": "the surface before the step", "is": "a minimum", "lengths_Å": {"In2–C114": 2.18}, "bonded_neighbours_Å": {"In2": "N23 2.18, N22 2.19, N6 2.20, C114 2.18", "C114": "H119 1.09, H120 1.09, C115 1.53, In2 2.18"}, "bader_charges_e": {"In2": 1.46, "C114": -0.3}, "gap_eV": {"r²SCAN+rVV10": 1.23, "HSE06-D3(BJ)": 1.85}, "band_edges_from_the_vacuum_eV": {"r²SCAN+rVV10": {"highest_filled": -5.26, "lowest_empty": -4.03}, "HSE06-D3(BJ)": {"highest_filled": -5.62, "lowest_empty": -3.77}}, "dipole_e_Å": 0.66}, {"state": "the arriving gas", "is": "a molecule of H₂", "lengths_Å": {"H121–H122": 0.74}, "stiff_vibrations_per_cm": [4431], "bonded_neighbours_Å": {"H121": "H122 0.74", "H122": "H121 0.74"}, "bader_charges_e": {"H121": 0.0, "H122": 0.0}, "homo_lumo_gap_eV": {"r²SCAN+rVV10": 10.91, "HSE06-D3(BJ)": 11.48}}, {"state": "the adsorbed complex", "is": "a minimum off the path, the lowest that was found with the gas whole, which may lie at another site", "energy_eV": -0.15, "lengths_Å": {"H121–H122": 0.76, "H122–In3": 2.64, "H121–In3": 2.69}, "bonded_neighbours_Å": {"In3": "N7 2.05, N23 2.11, N24 2.13", "H121": "H122 0.76", "H122": "H121 0.76"}, "bader_charges_e": {"In3": 1.46, "H121": 0.06, "H122": -0.07, "sum over the atoms from the gas": -0.01}, "gap_eV": {"r²SCAN+rVV10": 1.25, "HSE06-D3(BJ)": 1.88}, "dipole_e_Å": 0.71}, {"state": "the path's start", "is": "a minimum", "energy_eV": -0.07, "lengths_Å": {"H122–C114": 3.66, "H121–H122": 0.76, "In2–C114": 2.18, "H121–In2": 4.18}}, {"state": "the saddle", "is": "a saddle", "energy_eV": 0.93, "lengths_Å": {"H122–C114": 1.48, "H121–H122": 0.99, "In2–C114": 2.36, "H121–In2": 3.04}, "angles_deg": {"H121–H122–C114": 158, "In2–C114–H122": 70}, "imaginary_wavenumber_per_cm": 997, "bonded_neighbours_Å": {"In2": "N23 2.12, N22 2.15, N6 2.16, C114 2.36", "C114": "H120 1.09, H119 1.11, C115 1.52, In2 2.36", "H121": "H122 0.99, In3 1.95", "H122": "H121 0.99"}, "bader_charges_e": {"In2": 1.55, "C114": -0.35, "H121": -0.33, "H122": 0.21}, "gap_eV": {"r²SCAN+rVV10": 1.12, "HSE06-D3(BJ)": 1.76}, "dipole_e_Å": 0.77, "other_bonds_since_the_reactants": "In3–H121 formed"}, {"state": "the path's end", "is": "a minimum", "energy_eV": -0.23, "lengths_Å": {"H122–C114": 1.1, "H121–H122": 2.77, "In2–C114": 2.91, "H121–In2": 4.1}, "bonded_neighbours_Å": {"In2": "N23 2.07, N22 2.09, N6 2.13", "C114": "H120 1.09, H122 1.10, H119 1.10, C115 1.52", "H121": "In3 1.73", "H122": "C114 1.10"}, "bader_charges_e": {"In2": 1.52, "C114": 0.0, "H121": -0.36, "H122": -0.01}, "gap_eV": {"r²SCAN+rVV10": 0.96, "HSE06-D3(BJ)": 1.57}, "dipole_e_Å": 0.79, "other_bonds_since_the_reactants": "In3–H121 formed"}, {"state": "the surface after the step", "is": "a minimum", "lengths_Å": {"H121–In2": 4.11}, "stiff_vibrations_per_cm": [1742, 3451], "bonded_neighbours_Å": {"In2": "N23 2.06, N22 2.09, N6 2.12", "H121": "In3 1.73"}, "bader_charges_e": {"In2": 1.48, "H121": -0.35}, "gap_eV": {"r²SCAN+rVV10": 0.91, "HSE06-D3(BJ)": 1.52}, "band_edges_from_the_vacuum_eV": {"r²SCAN+rVV10": {"highest_filled": -5.1, "lowest_empty": -4.19}, "HSE06-D3(BJ)": {"highest_filled": -5.44, "lowest_empty": -3.92}}, "dipole_e_Å": 0.54, "other_bonds_since_the_reactants": "In3–H121 formed"}, {"state": "the leaving gas", "is": "a molecule of C₂H₆", "lengths_Å": {"H122–C114": 1.09}, "bonded_neighbours_Å": {"C114": "H122 1.09, H119 1.09, H120 1.09, C115 1.52", "H122": "C114 1.09"}, "bader_charges_e": {"C114": 0.06, "H122": -0.02}, "homo_lumo_gap_eV": {"r²SCAN+rVV10": 8.37, "HSE06-D3(BJ)": 8.77}}]}, "structures": {"about": "Positions in Å of the reacting groups and the atoms that hold them, with the vacuum along +z. The slab is periodic in its plane, so two bonded atoms may be printed a cell apart. The minima and saddles are r²SCAN+rVV10's.", "the path's start": "In2 5.31 2.75 14.98; In3 8.82 2.98 14.56; N6 5.31 4.95 14.75; N22 3.58 2.15 13.79; N23 7.04 2.15 13.78; C114 5.44 2.22 17.08; C115 5.91 3.38 17.96; H116 6.04 3.08 19.00; H117 6.87 3.79 17.62; H118 5.20 4.21 17.95; H119 4.46 1.85 17.41; H120 6.11 1.36 17.14; H121 8.89 1.79 16.89; H122 8.88 1.15 16.49", "the saddle": "In2 5.37 2.76 14.79; In3 8.79 2.93 14.79; N6 5.32 4.93 14.76; N22 3.57 2.15 13.81; N23 7.09 2.15 13.71; C114 5.57 2.13 17.06; C115 5.65 3.22 18.12; H116 5.23 2.88 19.07; H117 6.68 3.52 18.30; H118 5.09 4.11 17.83; H119 4.51 1.88 16.84; H120 5.96 1.16 17.38; H121 7.90 2.37 16.43; H122 6.92 2.29 16.46", "the path's end": "In2 5.33 2.83 14.54; In3 8.87 2.90 15.02; N6 5.30 4.95 14.75; N22 3.51 2.14 13.77; N23 7.14 2.16 13.79; C114 5.46 2.31 17.40; C115 6.25 3.43 18.07; H116 5.63 3.99 18.76; H117 7.09 3.01 18.63; H118 6.68 4.12 17.35; H119 4.56 2.70 16.91; H120 5.09 1.57 18.11; H121 8.82 2.13 16.58; H122 6.09 1.74 16.70"}, "run_times": ["relaxations with the learned potential PET-MAD and D3(BJ) (120 atoms): 53 s on 8 vCPUs (AMD EPYC).", "search for the step's paths with the learned potential PET-MAD and D3(BJ), 2 runs (122 atoms): 821 to 1,369 s each on 16 vCPUs (AMD EPYC, Intel Xeon).", "r²SCAN+rVV10 relaxation in our DFT code, with the learned potential PET-MAD choosing the steps, 7 runs (114 to 122 atoms): 55 to 289 s each on 16 vCPUs (AMD EPYC, Intel Xeon).", "r²SCAN+rVV10 single point in our DFT code, with a search for lower electronic states, 10 runs (114 to 122 atoms): 130 to 583 s each on 16 vCPUs (AMD EPYC, AMD EPYC 9755, Intel Xeon, Intel Xeon Platinum 8259CL).", "r²SCAN+rVV10 relaxation of a molecule in our DFT code, with the learned potential PET-MAD choosing the steps, 2 runs (2 to 8 atoms): 15 to 30 s each on 8 vCPUs (AMD EPYC, Intel Xeon).", "r²SCAN+rVV10 single point of a molecule in our DFT code, with a search for lower electronic states, 2 runs (2 to 8 atoms): 18 to 23 s each on 8 vCPUs (AMD EPYC).", "r²SCAN+rVV10 search for saddles and their ends in our DFT code, with the learned potential PET-MAD choosing the steps (122 atoms): 2,934 s on 16 vCPUs (Intel Xeon).", "search for the lowest product with the learned potential PET-MAD and D3(BJ), 2 runs (122 atoms): 98 to 323 s each on 16 vCPUs (AMD EPYC, Intel Xeon).", "rev-vdW-DF2 single point in our DFT code, with a search for lower electronic states, 3 runs (114 to 120 atoms): 113 to 314 s each on 16 vCPUs (AMD EPYC, AMD EPYC 9755, Intel Xeon).", "RPBE single point in our DFT code, with a search for lower electronic states, 3 runs (114 to 120 atoms): 78 to 105 s each on 16 vCPUs (AMD EPYC).", "HSE06-D3(BJ) single point in our DFT code, with a search for lower electronic states, 2 runs (114 to 120 atoms): 717 to 1,166 s each on 16 vCPUs (AMD EPYC).", "ωB97M-V single point in our DFT code, with a search for lower electronic states (114 atoms): 3,178 s on 16 vCPUs (AMD EPYC).", "rev-vdW-DF2 single point of a molecule in our DFT code, with a search for lower electronic states, 2 runs (2 to 8 atoms): 9 to 15 s each on 8 vCPUs (AMD EPYC).", "RPBE single point of a molecule in our DFT code, with a search for lower electronic states, 2 runs (2 to 8 atoms): 6 to 24 s each on 8 vCPUs (AMD EPYC, Intel Xeon).", "HSE06-D3(BJ) single point of a molecule in our DFT code, with a search for lower electronic states, 2 runs (2 to 8 atoms): 9 to 34 s each on 8 vCPUs (AMD EPYC, Intel Xeon).", "rev-vdW-DF2 single points on 4 structures in our DFT code, with a search for lower electronic states (122 atoms): 2,161 s on 16 vCPUs (Intel Xeon).", "RPBE single points on 4 structures in our DFT code, with a search for lower electronic states (122 atoms): 472 s on 16 vCPUs (AMD EPYC).", "HSE06-D3(BJ) single points on 4 structures in our DFT code, with a search for lower electronic states (122 atoms): 120 s on one H100.", "r²SCAN+rVV10 force constants by finite differences in our DFT code, 5 runs (114 to 122 atoms): 866 to 3,805 s each on 16 vCPUs (AMD EPYC, Intel Xeon).", "r²SCAN+rVV10 force constants by finite differences in our DFT code, 2 runs (2 to 8 atoms): 22 to 173 s each on 8 vCPUs (AMD EPYC, Intel Xeon).", "HSE06-D3(BJ) single point in our DFT code, with a search for lower electronic states (114 atoms): 33 s on one H100.", "ωB97M-V single point in our DFT code, with a search for lower electronic states (114 atoms): 76 s on one H100."]}